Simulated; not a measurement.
{"formula": "Zn5Ga2Al2", "space_group": "Imma", "property": "relaxed structure and formation energy", "method": {"name": "r²SCAN", "program": "dft", "known_error": "On alloys and other crystals with few anions or none in our tests, it missed measured formation enthalpies by 0.05 eV per atom and volumes by 1.5% on average. Its competing phases and elements may have used any of our builds. Put on one zero, their energies agreed within 0.13 meV per atom in nine of ten, but about one magnetic run in fifty ended in another state."}, "notes": ["A learned potential took the relaxation's first steps, and DFT finished it. No distortion of lower symmetry was looked for, except any that an order of spins or orbitals brings, so the crystal may be unstable against one.", "The hull is built from a list of measured and predicted phases of these elements, in the same method. Most of those were relaxed by a learned potential and then loosely by DFT, which in a few left the potential's cell as it was.", "The states at the Fermi level are averaged over about 0.1 eV.", "A label such as Zn1 counts that element's sites, in the structure's order.", "The formation energy is relative to hcp Zn, α-Ga and fcc Al.", "Our list of phases has no other structure of this formula, so none was compared."], "structure": {"cell": {"a": 8.422, "b": 13.564, "c": 5.106}, "sites": [["Zn", "4e", 0, 0.25, 0.886], ["Zn", "8g", 0.25, 0.0511, 0.25], ["Zn", "8h", 0, 0.1424, 0.4225], ["Ga", "4a", 0, 0, 0], ["Ga", "4c", 0.25, 0.25, 0.25], ["Al", "8g", 0.25, 0.6446, 0.25]], "relaxed_in": "r²SCAN", "before_relaxation": {"source": "a calculated one from the Alexandria database", "space_group": "Imma", "cell": {"a": 8.79, "b": 13.639, "c": 5.071}, "sites": [["Zn", "4e", 0, 0.25, 0.8977], ["Zn", "8g", 0.25, 0.0498, 0.25], ["Zn", "8h", 0, 0.1411, 0.4272], ["Ga", "4a", 0, 0, 0], ["Ga", "4c", 0.25, 0.25, 0.25], ["Al", "8g", 0.25, 0.6468, 0.25]]}}, "values": {"formation_energy_eV_per_atom": 0.111, "energy_above_hull_meV_per_atom": 111, "cohesive_energy_eV_per_atom": 2.14, "band_gap_eV": 0.0, "states_at_fermi_level_per_eV_per_atom": 0.31, "unenhanced_sommerfeld_coefficient_mJ_per_K2_per_mol_of_atoms": 0.73, "density_g_per_cm3": 5.92, "volume_Å3_per_atom": 16.2, "magnetic_order": "none", "dimensions_of_bonding": 3, "is_polar": false, "nearest_neighbours_Å": {"Zn–Ga": 2.56, "Zn–Zn": 2.6, "Zn–Al": 2.64}, "neighbours": {"Zn1": "4 Al at 2.64 Å, 4 Zn (2 at 2.78 and 2 at 3.10 Å) and 2 Ga at 2.81 Å", "Zn2": "3 Ga (2 at 2.56 and 1 at 2.70 Å), 4 Zn (2 at 2.60 and 2 at 2.91 Å) and 3 Al (1 at 2.65 and 2 at 2.85 Å)", "Zn3": "5 Zn at 2.60 to 3.10 Å, 2 Al at 2.69 Å and 3 Ga (2 at 2.71 and 1 at 2.90 Å)", "Ga1": "6 Zn (4 at 2.56 and 2 at 2.90 Å) and 4 Al at 3.15 Å", "Ga2": "8 Zn (2 at 2.70, 4 at 2.71 and 2 at 2.81 Å) and 4 Al at 2.93 Å [cuboctahedron]", "Al": "7 Zn at 2.64 to 2.85 Å, 1 Al at 2.86 Å and 4 Ga (2 at 2.93 and 2 at 3.15 Å) [distorted cuboctahedron]"}, "lowest_mixture_of_other_formulas": [{"formula": "Zn", "share_of_atoms": 0.556}, {"formula": "Al", "share_of_atoms": 0.222}, {"formula": "Ga", "share_of_atoms": 0.222}], "energy_above_that_mixture_meV_per_atom": 111}, "notes_on_the_results": {"notes": ["No lower state came from starting with parallel spins."]}, "run_times": {"relaxation_and_ground_state": ["The learned potential PET-MAD, first guess at the structure, which DFT may not use (18 atoms): 12 s on 4 vCPUs (Intel Xeon).", "r²SCAN single point, 2 runs (18 atoms): 13 s (45 k-points, spin-polarised) and 20 s (120 k-points, light settings) on 4 vCPUs.", "r²SCAN single point, 3 runs (18 atoms): from 10 s (300 k-points) to 14 s (120 k-points, spin-polarised, light settings) on 16 vCPUs (Intel Xeon), summing to 34 s.", "r²SCAN relaxation, 2 runs (18 atoms): 33 s (300 k-points, 7 steps) and 44 s (135 k-points, 16 steps) on 16 vCPUs (Intel Xeon).", "r²SCAN single point with band energies (18 atoms, 192 k-points, bands at 141 k-points): 38 s on 16 vCPUs (Intel Xeon).", "Together these used 43 vCPU-minutes."]}}